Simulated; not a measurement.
{"formula": "Cu3VSe4", "space_group": "P-43m", "property": "point defect", "of": {"defect": "Cu on V's site"}, "method": {"name": "HSE06 supercell at one k-point, with the atoms held where r²SCAN left them after a search in PBEsol, and corrected for its size", "program": "VASP 6.6.1, with our DFT code for the band gap and the permittivities, and pydefect 0.10.1 for the correction", "known_error": "This sort of defect wasn't checked systematically, but donors' levels deeper than 0.1 eV were 0.3 eV from measured ones on average, and anion vacancies' 0.5 eV."}, "notes": ["Where Cu has a partly filled d or f shell, its levels are less sure, since its structures and spins come from semilocal functionals, and a hybrid too can misplace such a shell.", "Each charge's spin was chosen at a k-point that splits degenerate levels, and in PBEsol unless another came close there, so a higher one may be the true one. Only the nearest neighbours are listed, so longer bonds may be left out.", "The remaining notes are on the crystal's structure and ground state.", "r²SCAN puts Cu's and Ag's filled d levels too high, so such a compound's gap is typically 0.6 to 1.1 eV too narrow, and can close."], "caution": "Some of these results are doubtful; see the notes after them.", "values": {"host_band_gap_eV": 1.73, "stable_charges": [0, -1, -2], "further_charges_may_be_stable": true, "transition_levels": [{"charges": "0/-1", "above_valence_band_eV": 0.41, "below_conduction_band_eV": 1.33}, {"charges": "-1/-2", "above_valence_band_eV": 1.3, "below_conduction_band_eV": 0.43}]}, "structure": {"cell": {"a": 5.582}, "sites": [["Cu", "3c", 0, 0.5, 0.5], ["V", "1b", 0.5, 0.5, 0.5], ["Se", "4e", 0.2573, 0.2573, 0.2573]], "relaxed_in": "r²SCAN", "starting_structure": "a calculated one from the Materials Project"}, "ground_state": {"method": "r²SCAN", "program": "our DFT code", "energy_above_hull_meV_per_atom": 0, "magnetic_order": "none"}, "notes_on_the_results": {"notes": ["Charges from +2 to −4 were calculated, in a supercell of 48 atoms whose images lie 9.7 Å apart. There, at one mean-value k-point, away from Γ, VASP relaxed 23 defect structures with PBEsol, and then, with r²SCAN, the best at each charge that the defect held. A relaxation stops, often at its first step in the second functional, once it is predicted to gain under 4 meV more in the first or 8 meV in the second, and that gain is counted. One that runs out of steps may have up to 50 meV left. The size correction (after Kumagai and Oba) uses a static permittivity of 8.1.", "VASP then ran HSE06 on six of the defect's structures and on the perfect cell, with the atoms held. Those are the states that were stable in r²SCAN or might become so, with any other spin that lay lowest in PBEsol but that neither of the two could hold, and the hybrid hasn't tested any other charge. The valence-band top is the perfect cell's highest level, moved by r²SCAN's step from its k-point to the true top, and the gap of 1.7 eV is HSE06's by our DFT code.", "The study in r²SCAN has these doubts. At a charge of +2, but for the move of the valence-band top to HSE06's, holes are bound hardly more deeply than in the perfect crystal, if at all, and may lie on the host. So that charge isn't counted. The charge +1 misses being stable by 0.29 eV. But its hole is taken to move with the valence-band top from r²SCAN to HSE06, which adds 0.47 eV, while those at +2 aren't, in much the same structure. So it may be stable, and its energy and levels aren't settled. Whether a charge more positive than 0 is stable isn't known, since that turns on an energy that this method can't give. The hybrid ran only on its structures, so a level beside a charge of +2 isn't settled here either.", "As the Fermi level rises through the gap, the defect's charge goes from 0 to −1, then −2. (0/−1) lies 0.41 eV above the valence-band top and 1.33 eV below the conduction-band bottom. (−1/−2) lies 1.30 eV above the valence-band top and 0.43 eV below the conduction-band bottom. No positive state was found to be stable in the gap (though the crossing (+1/0) lies only 0.07 eV inside the valence band).", "Counting from the valence-band top, the study from r²SCAN's energies, in the same gap, has (+2/0) at 0.10 eV; (0/−1) at 0.72 eV; (−1/−2) at 1.42 eV. Not all of that study's levels are settled.", "At a charge of −2, with two unpaired electrons and 62% of the atoms' spin on one Cu and four Se, it has 4 Se at 2.47 Å and 6 Cu at 2.62 to 2.82 Å, where V had 4 Se at 2.35 Å and 6 Cu at 2.79 Å. At a charge of −1, with three unpaired electrons and 62% of the atoms' spin on one Cu and four Se, it has 4 Se at 2.43 Å and 6 Cu at 2.70 to 2.81 Å, where V had 4 Se at 2.35 Å and 6 Cu at 2.79 Å. At a charge of 0, with two unpaired electrons and 53% of the atoms' spin on two Se and two Cu, it has 4 Se at 2.40 Å and 6 Cu at 2.69 to 2.79 Å, where V had 4 Se at 2.35 Å and 6 Cu at 2.79 Å."]}, "run_times": {"this_property": ["Our DFT code, r²SCAN single point (8 atoms, 54 k-points): 7 s on 4 vCPUs (AMD EPYC).", "Our DFT code, HSE06 single point with band energies (8 atoms, 5×5×5 k-mesh, bands at 4 k-points): 63 s on 16 vCPUs (AMD EPYC).", "Our DFT code, r²SCAN single point with band energies (8 atoms, 108 k-points, bands at 4 k-points): 13 s on 4 vCPUs (Intel Xeon).", "Our DFT code, r²SCAN DFPT Γ-point phonons, permittivity and Born charges with their ground state (8 atoms, 128 k-points, further k-points of its own for the field's response): 59 s on 4 vCPUs (AMD EPYC 9R45).", "pydefect, finite-size charge corrections, 29 runs: 1 to 4 s each on 4 vCPUs, summing to 71 s.", "Its runs, timed or not, include those on the perfect crystal, and the semilocal search for the defect's structures."]}}